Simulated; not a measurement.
{"formula": "HgGa4As4Se", "space_group": "R3m", "property": "point defect", "of": {"defect": "Li on Hg's site"}, "method": {"name": "r²SCAN+rVV10 supercell at one k-point, searched from several starting structures in PBEsol, corrected for its size, and set against HSE06's band edges", "program": "VASP 6.6.1, with our DFT code for the band edges and the permittivity, and pydefect 0.10.1 for the correction", "known_error": "Twenty-four acceptors' levels were 0.26 eV from measured ones on average, and mostly too deep; formation energies were 0.5 eV off for Schottky and Frenkel pairs, nearly all in halides, and a like calculation of neutral oxygen vacancies was 0.8 eV off."}, "notes": ["Charges from +1 to −1 were calculated, in a supercell of 70 atoms whose images lie 10.7 Å apart. There, at one mean-value k-point, away from Γ, VASP relaxed nine defect structures with PBEsol, and then, with r²SCAN+rVV10, the best at each charge that the defect held. A relaxation stops, often at its first step in the second functional, once it is predicted to gain under 4 meV more in the first or 8 meV in the second, and that gain is counted. One that runs out of steps may have up to 50 meV left. The size correction (after Kumagai and Oba) uses a static permittivity of 14.7 to 15.8 by axis.", "Only the nearest neighbours are listed, so longer bonds may be left out.", "The remaining notes are on the crystal's structure and ground state.", "Without spin–orbit coupling, a narrow gap in r²SCAN+rVV10 of a compound of Sb, Te, Hg or Tl can be too wide as well as too narrow.", "With spin–orbit coupling a gap in r²SCAN+rVV10 is usually too narrow, so it needn't be nearer the real one than the gap without."], "caution": "Some of these results are doubtful; see the notes after them.", "structure": {"cell": {"a": 4.026, "c": 50.365}, "sites": [["Hg", "3a", 0, 0, 0], ["Ga", "3a", 0, 0, 0.1949], ["Ga", "3a", 0, 0, 0.3992], ["Ga", "3a", 0, 0, 0.5925], ["Ga", "3a", 0, 0, 0.7971], ["As", "3a", 0, 0, 0.0503], ["As", "3a", 0, 0, 0.2436], ["As", "3a", 0, 0, 0.4479], ["As", "3a", 0, 0, 0.8457], ["Se", "3a", 0, 0, 0.6402]], "relaxed_in": "r²SCAN+rVV10", "starting_structure": "a calculated one, made by putting other elements into a structure from the Materials Project or the Crystallography Open Database and relaxing it with the learned potential PET-OMat"}, "values": {"host_band_gap_eV": 0.98, "stable_charges": [0, -1], "transition_levels": [{"charges": "0/-1", "above_valence_band_eV": 0.02, "below_conduction_band_eV": 0.96, "kind": "shallow acceptor"}], "formation_energy_with_fermi_level_at_valence_band_top_eV": {"0": 0.89, "-1": 0.92}, "formation_energy_with_fermi_level_in_mid_gap_eV": 0.42, "growth_for_these_energies": {"favours_the_defect": "most", "chemical_potentials_from_elements_at_0_K_eV": {"Li": -2.07, "Hg": 0.0}, "in_equilibrium_with": ["the phases into which the crystal would decompose, in its place", "elemental Hg", "solid HgGa₂Se₄ from the Materials Project", "solid LiGaSe₂ from the Materials Project"]}}, "ground_state": {"method": "r²SCAN+rVV10", "program": "our DFT code", "energy_above_hull_meV_per_atom": 17, "magnetic_order": "none"}, "notes_on_the_results": {"notes": ["Aligned by the mean electrostatic potential, HSE06's valence-band top lies 0.18 eV below r²SCAN+rVV10's, and its conduction-band bottom 0.26 eV above r²SCAN+rVV10's, whose gap is 0.55 eV with the supercell's settings. These values leave out spin–orbit coupling, which narrows the ground state's gap by 0.11 eV. Unless it is said below, a deep level stays put while those edges move, so its depth changes by that edge's shift.", "The level (0/−1) is shallow: no deeper state of its hole was found by a search that began in PBEsol, and a hydrogen-like model with a calculated band mass of 0.42 free-electron masses binds it by roughly 0.024 eV.", "At a charge of −1, it has 3 Se at 2.44 Å and 1 As at 2.52 Å, where Hg had 1 As at 2.53 Å and 3 Se at 2.68 Å.", "These energies put the crystal 17 meV per atom above its competing phases of other formulas, which is within the functional's error, so it is taken as level with them, which narrows the chemical potentials' range or fixes them.", "These numbers aren't settled, and are only for information. With the Fermi level at the valence-band top, the formation energy came out at 2.23 eV at a charge of +1.", "With the Fermi level less than 0.07 eV below the conduction-band bottom its energy is below zero, so it would form until it had pushed the Fermi level back."]}, "run_times": {"this_property": ["Our DFT code, r²SCAN single point, 2 runs (10 atoms): 11 s (49 k-points) and 15 s (196 k-points) on 4 vCPUs (AMD EPYC).", "Our DFT code, r²SCAN single point with band energies (10 atoms, 121 k-points, bands at 88 k-points): 20 s on 16 vCPUs (AMD EPYC).", "Our DFT code, r²SCAN single point with band energies (10 atoms, 121 k-points, bands at 3 k-points): 15 s on 4 vCPUs (AMD EPYC).", "Our DFT code, HSE06 single point (10 atoms, 100 k-points): 1.9 min on 16 vCPUs (AMD EPYC).", "Our DFT code, r²SCAN single point with band energies (10 atoms, 100 k-points, bands at 4 k-points): 12 s on 4 vCPUs (AMD EPYC).", "Our DFT code, r²SCAN DFPT Γ-point phonons, permittivity and Born charges with their ground state (10 atoms, 196 k-points, further k-points of its own for the field's response): 3.1 min on 16 vCPUs (AMD EPYC).", "pydefect, finite-size charge corrections, 8 runs: 2 to 3 s each on 4 vCPUs (AMD EPYC), summing to 20 s.", "Its runs, timed or not, include those on the perfect crystal, and any on an element, but not those behind its hull of competing phases."]}}